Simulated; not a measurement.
{"formula": "YZn3Al", "space_group": "I4mm", "property": "Bader charges", "method": {"name": "r²SCAN, with Bader's analysis of the density", "program": "our DFT code", "known_error": "In our tests on over 100 crystals, our DFT code's and VASP's mean charges of an element differed by 0.01 e in the median, and by about 0.3 e at most, in perchlorates, where our DFT code's match a calculation with all the electrons."}, "notes": ["Sites are numbered by element in the order of the structure's list, and are given only where an element's atoms differ by 0.05 e or more.", "A Bader charge is not an oxidation state: in a salt it's usually smaller, and in an alloy it also counts how the atoms share the space.", "Our own script averages the atoms' charges, and gives any maximum of the density on a bond between two like atoms of a non-metal or metalloid to those atoms.", "Electrons between the atoms, as in an electride, count as an atom's unless the density has a maximum there."], "structure": {"cell": {"a": 4.155, "c": 10.46}, "sites": [["Y", "2a", 0, 0, 0], ["Zn", "2a", 0, 0, 0.3852], ["Zn", "4b", 0, 0.5, 0.2539], ["Al", "2a", 0, 0, 0.6167]], "relaxed_in": "r²SCAN", "starting_structure": "a calculated one from the Alexandria database"}, "values": {"mean_charges_e": {"Y": 1.65, "Zn": -0.76, "Al": 0.61}, "charges_of_unlike_sites_e": {"Zn1": -0.91, "Zn2": -0.68}, "mean_basin_volumes_Å3": {"Y": 16.9, "Zn": 19.7, "Al": 14.4}}, "ground_state": {"method": "r²SCAN", "program": "our DFT code", "energy_above_hull_meV_per_atom": 29, "magnetic_order": "none"}, "run_times": {"this_property": ["Our DFT code, r²SCAN single point with Bader charges (5 atoms, 972 k-points): 19 s on 4 vCPUs (AMD EPYC)."]}}